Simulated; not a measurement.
{"formula": "Sc6VO12", "space_group": "R-3", "property": "magnetocrystalline anisotropy and orbital moments", "method": {"name": "r²SCAN with spin–orbit coupling, by second variation with a local stand-in for r²SCAN's exchange–correlation kernel in the spins' response", "program": "dft", "known_error": "On 20 ferromagnetic metals in our tests, given their measured structures and orders, it had the measured easy direction for 15 and the anisotropy constant within a factor of two for 10, but another order can reverse its sign."}, "notes": ["These values belong to the calculated collinear order, which may well not be the real one, and another order would have others.", "The finest k-mesh has 1,408 points, with 121 empty bands and a smearing of 0.1 eV.", "An element's sites are numbered as they come in the structure.", "The remaining notes are on the crystal's structure and ground state.", "Without a U, r²SCAN can turn an insulating oxide or halide with moments into a metal.", "r²SCAN can give a metal moments that are too large, or that the real one lacks, and can choose the wrong order."], "values": {"anisotropy_constant_MJ_per_m3": null}, "structure": {"cell": {"a": 9.141, "c": 8.687}, "sites": [["Sc", "18f", 0.04, 0.2554, 0.6435], ["V", "3a", 0, 0, 0], ["O", "18f", 0.0281, 0.2186, 0.3966], ["O", "18f", 0.0325, 0.1872, 0.8836]], "relaxed_in": "r²SCAN", "starting_structure": "a calculated one from the Alexandria database"}, "ground_state": {"method": "r²SCAN", "program": "dft", "energy_above_hull_meV_per_atom": 100, "magnetic_order": "ferromagnetic"}, "notes_on_the_results": {"notes": ["None of the figures below is given as a value, since it is an oxide or a halide that comes out as a metal, which is often false and then spoils the anisotropy.", "Spin–orbit coupling is added to the collinear state by second variation. In r²SCAN the spin moments within atomic spheres are V −0.06, O1 0.06, O2 0.10 μB. The net spin moment gives μ₀M = 0.05 T.", "The easy axis comes out as c. Spins at right angles to it, along a, cost 0.0142 meV per magnetic atom more, so K = 0.0109 MJ/m³, to within about 0.0140 from the k-points and their smearing.", "Orbital moments within atomic spheres are all under 0.002 μB.", "The remaining notes are on the crystal's structure and ground state.", "The ground state's Fermi level lies about 0.2 eV below a gap of about 2.1 eV, with 1 hole between them for every 19 atoms."]}, "run_times": {"this_property": ["r²SCAN single point with force-theorem magnetic anisotropy, 2 runs (19 atoms, 176 k-points, spin-polarised): 39 s and 1.9 min (1,408-point k-mesh for the non-self-consistent bands) on 16 vCPUs (AMD EPYC).", "pymatgen, Ewald sums of magnetic dipoles: 1 s on 4 vCPUs (AMD EPYC).", "Together these used 40 vCPU-minutes."]}}